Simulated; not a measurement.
{"what": "The passage of one Sb atom through monolayer 1T-HfS₂ with no defect.", "series": ["Metals through monolayer 1T-HfS₂ with no defect (the metal changes)", "Sb through openings in monolayer 1T-HfS₂ (the opening changes)", "Sb through sheets with no defect (the sheet changes)"], "method": "Plane-wave PAW DFT in our DFT code, with a smooth cutoff about 330 eV, Gaussian smearing of 0.01 eV, a dipole correction and a search for lower electronic states at each minimum and top. Structures, and every value that names no other method, are from r²SCAN+rVV10 on Γ alone, at its own lattice constant. The values of HSE06+rVV10, rev-vdW-DF2, RPBE are single points at those structures, and not their own minima or saddles. HSE06's rVV10 has our DFT code's own fitted damping. RPBE has no dispersion. Each value under energies includes the change that r²SCAN+rVV10 gave on a Γ-centred 3×3 k-mesh. The periodic cell is neutral, with one guest, and the sheet free-standing, with no substrate, metal film or field. Energies are static, with no zero-point or thermal terms, and with collinear spin and no spin–orbit coupling.", "search": "The learned potential PET-MAD-S 1.6 proposed the structures: it dropped the atom on up to ten spots of each face (or of one, where they're alike) and put it at 16 random places in the sheet, all within 2.4 Å of the cell's middle, and relaxed 7 ways through, of which 2 had their minima relaxed in DFT. The minima and tops given here were then relaxed in r²SCAN+rVV10, with every atom free and the cell fixed, the tops by a climbing elastic band. The atom was also dropped on any of the usual sites that those lacked in r²SCAN+rVV10 itself. The path is the lowest over all those hops, which may be joined through copies by symmetry. Hops that looked far lower than the highest weren't climbed. No path was tried on which the atom stays behind in place of one of the sheet's, so a lower route may exist.", "lab_check": "The barriers are unchecked, as we found no measured one for a metal's passage through a known opening. Against related measurements, mostly on supported sheets or bulk crystals, r²SCAN+rVV10 missed two of our marks. Taking a top under the free atom's energy plus 0.3 eV as passable, it gave 4 of 5 reported outcomes (3 of them inferred with DFT's help), but not the only one that was blocked, Au at bilayer silica. For K on graphene it gave a binding 46% (0.46 eV) stronger, and a height just over 7% lower, than those on graphite, against marks of 25% and 7%. It met our marks on 6 bond lengths in graphene's holes (1.2% off on average; 4 are EXAFS fits of N-doped carbon powders) and on adatoms' sites and magnetism (5 of 6 right, but not Co's site).", "known_errors": "The search can miss a lower path or minimum. A second one, with other random starts and twice the effort, moved 5 of 58 random cases' barriers by over 0.1 eV: one down by 0.4 eV (53%), and four up by 8 to 14%. Another learned potential led DFT to a barrier over 0.1 eV lower in 2 of 27 (by 4 to 5%), and to such a deeper minimum in 1 of 28 (by 7% of its binding). Cells about twice as large moved 10 barriers by 0.05 eV on average (1.5% of their mean, but 45% of the smallest), and their binding energies by up to 7%, though the cases that depend most on the k-mesh weren't among them. In 4 cases VASP, on the same structures, differed by up to 0.02 eV in the barrier (at most 8%) and up to 0.13 eV in the binding energy (29% of that one).", "definitions": "A minimum counts if the guest has pulled none of the sheet's atoms from its place, or else only where no other was found. A landing is the lowest such one that an atom dropped from that side relaxed into, which can lie within the sheet, or at which the proposed paths stopped at over 1.9 Å from the middle on that side, if the way from there has the same top. A barrier is the path's top over that landing, so it leaves out the energy to get away again afterwards. The binding energy is the free atom's and the empty sheet's, less that of the deepest minimum that counts, which needn't lie on the path. A height is over the sheet's middle plane, as that lies about the atom. The solid metal is rhombohedral Sb.", "doubts": ["Some of these results are doubtful; see the notes after them."], "empty_sheet": {"cell": "Hf16S32", "unstrained_lattice_constant_A": 3.633, "faces_are_alike": true, "widest_straight_channel_radius_to_the_nuclei_A": 1.21, "cell_moment_muB": {"r²SCAN+rVV10": 0.0, "HSE06+rVV10": 0.0, "rev-vdW-DF2": 0.0, "RPBE": 0.0}, "highest_filled_and_lowest_empty_level_from_the_upper_vacuum_eV": {"r²SCAN+rVV10": [-6.69, -5.09], "HSE06+rVV10": [-7.04, -4.94]}}, "free_atom_moment_muB": {"r²SCAN+rVV10": 3.0, "HSE06+rVV10": 3.0, "rev-vdW-DF2": 3.0, "RPBE": 3.0}, "energies": {"barrier_from_above_eV": {"r²SCAN+rVV10": 3.79, "HSE06+rVV10": 3.73, "rev-vdW-DF2": 3.34, "RPBE": 3.25}, "binding_energy_eV": {"r²SCAN+rVV10": 0.47, "HSE06+rVV10": 0.59, "rev-vdW-DF2": 0.8, "RPBE": 0.07}, "top_over_the_free_atom_eV": {"r²SCAN+rVV10": 3.32, "HSE06+rVV10": 3.15, "rev-vdW-DF2": 2.54, "RPBE": 3.18}, "deepest_minimum_over_the_solid_metal_eV": {"r²SCAN+rVV10": 2.32}, "top_over_the_solid_metal_eV": {"r²SCAN+rVV10": 6.11}}, "agreement": {"barrier_from_above": "The 4 functionals span 0.54 eV (14% of r²SCAN+rVV10's value), and agree on the sign.", "binding_energy": "The 4 functionals span 0.73 eV (155% of r²SCAN+rVV10's value), and agree on the sign.", "top_over_the_free_atom": "The 4 functionals span 0.78 eV (23% of r²SCAN+rVV10's value), and agree on the sign."}, "rates": {"about": "log₁₀ of the passages a second of an atom at the upper landing, by Arrhenius's law with an assumed, and not calculated, attempt frequency of 10¹³ per second. It leaves out getting away on the far side, and the atom's leaving by easier ways.", "at_100_C": {"r²SCAN+rVV10": -38.2, "HSE06+rVV10": -37.4, "rev-vdW-DF2": -32.1, "RPBE": -30.9, "spread_in_decades": 7.3}, "at_400_C": {"r²SCAN+rVV10": -15.4, "HSE06+rVV10": -14.9, "rev-vdW-DF2": -12.0, "RPBE": -11.3, "spread_in_decades": 4.0}}, "landing_from_above": {"height_A": 3.17, "nearest_neighbours_A": {"S": [2.42], "Hf": [3.01]}, "guest_hirshfeld_moment_muB": 0.81, "guest_bader_charge_e": 0.37, "largest_move_of_a_sheet_atom_A": 0.45, "cell_moment_muB": {"r²SCAN+rVV10": 1.0, "HSE06+rVV10": 1.0, "rev-vdW-DF2": 1.0, "RPBE": 1.0}, "highest_filled_and_lowest_empty_level_from_the_upper_vacuum_eV": {"r²SCAN+rVV10": [-5.65, -4.8], "HSE06+rVV10": [-5.84, -4.65]}}, "top_of_the_path": {"height_A": 0.48, "nearest_neighbours_A": {"S": [2.47], "Hf": [2.69, 2.72, 3.1]}, "guest_hirshfeld_moment_muB": 0.18, "guest_bader_charge_e": 0.23, "sheet_bonds_opened": ["Hf–S from 2.54 to 4.70 Å", "Hf–S from 2.54 to 4.75 Å", "Hf–S from 2.54 to 4.26 Å"], "largest_move_of_a_sheet_atom_A": 1.59, "cell_moment_muB": {"r²SCAN+rVV10": 1.0, "HSE06+rVV10": 1.0, "rev-vdW-DF2": 1.0, "RPBE": 1.0}, "highest_filled_and_lowest_empty_level_from_the_upper_vacuum_eV": {"r²SCAN+rVV10": [-5.34, -5.07], "HSE06+rVV10": [-5.46, -4.94]}, "energy_of_bending_the_sheet_alone_eV": 4.88}, "path": {"about": "From above to below, in r²SCAN+rVV10, without the finer mesh. Energies count from the landing from above, and the images' include the smearing's entropy.", "steps": [{"minimum_eV": 0.0, "height_A": 3.17, "nearest_neighbours_A": {"S": [2.42], "Hf": [3.01]}}, {"hop": "not climbed, as it looked far lower than the highest"}, {"minimum_eV": 0.24, "height_A": 3.03, "nearest_neighbours_A": {"S": [2.47, 2.49], "Hf": [3.04]}}, {"hop": "climbed", "top_eV": 3.41, "images_height_A": [3.03, 2.81, 2.37, 2.27, 0.48, -1.18, -2.36, -2.85, -3.03], "images_eV": [0.24, 0.25, 0.67, 1.47, 3.41, 3.09, 0.67, 0.22, 0.24], "images_cell_moment_muB": [1.0, 1.0, 1.0, 1.0, 1.0, 1.0, 1.0, 1.0, 1.0]}, {"minimum_eV": 0.24, "height_A": -3.03, "nearest_neighbours_A": {"S": [2.47, 2.49], "Hf": [3.04]}}, {"hop": "not climbed, as it looked far lower than the highest"}, {"minimum_eV": 0.0, "height_A": -3.17, "nearest_neighbours_A": {"S": [2.42], "Hf": [3.01]}}]}, "structures": {"about": "Cartesian positions in Å, from r²SCAN+rVV10, of the guest and of 24 of the sheet's atoms about its way.", "cell": [[14.533, 0.0, 0.0], [-7.267, 12.586, 0.0], [0.0, 0.0, 17.0]], "empty": ["Hf -0.91 1.57 0.00", "S 0.91 0.52 1.44", "S -0.91 -0.52 -1.44", "S -0.91 3.67 1.44", "S -2.72 2.62 -1.44", "Hf 0.91 -1.57 0.00", "S 2.73 -2.62 1.44", "S 0.91 -3.67 -1.44", "Hf 2.72 1.57 0.00", "S 4.54 0.53 1.44", "S 2.73 -0.52 -1.44", "Hf 0.91 4.72 0.00", "S 2.72 3.67 1.44", "S 0.91 2.62 -1.44", "Hf 4.54 -1.57 0.00", "S 4.54 2.62 -1.44", "S -4.54 -2.62 1.44", "Hf -4.54 1.57 0.00", "S -2.73 0.53 1.44", "S -4.54 -0.52 -1.44", "Hf -0.91 -4.72 0.00", "Hf -2.72 -1.57 0.00", "S -0.91 -2.62 1.44", "S -2.72 -3.67 -1.44"], "landing_from_above": ["Sb -1.60 1.18 3.35", "Hf -0.91 1.57 0.45", "S 1.09 0.43 1.54", "S -0.90 -0.40 -1.28", "S -0.90 3.88 1.53", "S -2.61 2.56 -1.28", "Hf 0.92 -1.57 -0.02", "S 2.76 -2.63 1.41", "S 0.90 -3.66 -1.45", "Hf 2.71 1.58 -0.03", "S 4.56 0.51 1.41", "S 2.72 -0.52 -1.48", "Hf 0.91 4.70 -0.03", "S 2.74 3.68 1.44", "S 0.80 2.56 -1.30", "Hf 4.54 -1.56 -0.05", "S 4.53 2.63 -1.46", "S -4.54 -2.64 1.39", "Hf -4.62 1.65 -0.10", "S -2.97 0.38 1.51", "S -4.50 -0.50 -1.43", "Hf -0.89 -4.74 0.02", "Hf -2.70 -1.67 -0.10", "S -0.92 -2.62 1.44", "S -2.70 -3.71 -1.48"], "top_of_the_path": ["Sb 0.07 -0.08 0.50", "Hf -1.22 2.08 1.47", "S 1.05 1.14 2.42", "S -0.88 -0.85 -2.19", "S -0.93 4.40 2.05", "S -2.51 2.48 -0.63", "Hf 1.09 -1.95 -1.19", "S 2.50 -2.60 0.85", "S 1.01 -4.20 -2.11", "Hf 2.66 1.62 0.37", "S 4.52 0.32 1.46", "S 2.88 -0.35 -1.70", "Hf 0.90 4.74 0.27", "S 2.82 3.80 1.63", "S 0.67 2.53 -0.83", "Hf 4.54 -1.57 -0.25", "S 4.44 2.51 -1.27", "S -4.26 -2.62 1.08", "Hf -4.54 1.60 0.59", "S -3.04 0.87 2.41", "S -4.47 -0.24 -1.27", "Hf -0.88 -4.92 -0.48", "Hf -2.65 -1.89 -0.81", "S -0.88 -2.68 0.73", "S -2.82 -3.98 -1.96"]}, "notes_on_the_results": {"doubts": ["The finer k-mesh moved r²SCAN+rVV10's binding energy from 0.65 to 0.47 eV, so it probably depends on the cell's size too.", "The finer k-mesh moved r²SCAN+rVV10's barrier from 3.41 to 3.79 eV, so it probably depends on the cell's size too."]}, "run_times": ["relaxation with r²SCAN+rVV10 in our DFT code (3 atoms): 8 s on 8 vCPUs (AMD EPYC).", "starting structures, relaxed by the learned potential PET-MAD-S 1.6 (48 atoms): 26 s on 4 vCPUs (AMD EPYC).", "r²SCAN+rVV10 relaxations in our DFT code, with searches for lower electronic states, 10 runs (48 to 49 atoms): 41 to 366 s each on 16 vCPUs (AMD EPYC, Intel Xeon).", "a search for resting places and paths, by the learned potential PET-MAD-S 1.6 (49 atoms): 439 s on 8 vCPUs (Intel Xeon).", "r²SCAN+rVV10 climbing elastic band in our DFT code, with a search for lower electronic states at its top, 2 runs (49 atoms): 632 to 828 s each on 16 vCPUs (AMD EPYC).", "single points in our DFT code, with searches for lower electronic states, by r²SCAN+rVV10, rev-vdW-DF2, RPBE, 4 runs (1 to 49 atoms): 32 to 755 s each on 16 vCPUs (AMD EPYC).", "HSE06+rVV10 single point in our DFT code, started from r²SCAN+rVV10's, with searches for lower electronic states, 4 runs (1 to 49 atoms): 15 to 24 s each on one H200.", "single points in our DFT code, with searches for lower electronic states, by r²SCAN+rVV10 (48 atoms): 34 s on 16 vCPUs (AMD EPYC).", "r²SCAN+rVV10 relaxation of the solid metal in our DFT code (2 atoms): 20 s on 8 vCPUs (AMD EPYC)."]}